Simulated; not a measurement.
{"formula": "K2PuSnBr8", "space_group": "P2/m", "property": "magnetic ground state among collinear orders", "method": {"name": "r²SCAN+rVV10", "program": "dft", "known_error": "On compounds of Ce, Yb and the actinides in our tests, it told rightly whether a magnet has a net moment or is an antiferromagnet in 29 of 41, and gave moments to 30 of 43 that have no magnetic order."}, "notes": ["The moments are spins alone, and a site's is that within a sphere whose radius is about 0.4 of its atom's shortest bond.", "A label such as Br3 counts that element's sites, in the structure's order.", "The values with spin–orbit coupling rest on a further run, with no atom moved and the spins started along c. All the others leave it out. A small change in an actinide's spin doesn't show that the coupling matters little.", "A partly filled 5f shell has several states in r²SCAN, and a calculation can end in one that is up to 0.1 eV per atom above the lowest, with another gap and another ranking of the magnetic orders.", "The moments on plutonium are the spins alone, without the orbital moment, which opposes the spin and is usually as large or larger. The real moments on plutonium, and their order, may be quite different, or they may vanish. With five 5f electrons plutonium's real moment is about 1 μB at most, and with six it is zero, so a larger spin here doesn't mean a larger real moment.", "The fillings of the 5f orbitals in these states weren't compared, so some of the difference between them may not be a coupling of the spins.", "r²SCAN puts the filled 5f levels of plutonium too high and the empty ones too low, so the real gap may be much wider than r²SCAN's, as it was by 1.5 to 2 eV in our tests of three dioxides."], "caution": "Some of these results are doubtful; see the notes after them.", "structure": {"cell": {"a": 6.777, "b": 8.805, "c": 7.322, "beta": 91.42}, "sites": [["K", "2i", 0, 0.2533, 0], ["Pu", "1g", 0.5, 0, 0.5], ["Sn", "1h", 0.5, 0.5, 0.5], ["Br", "2m", 0.2829, 0, 0.1751], ["Br", "2n", 0.2842, 0.5, 0.1741], ["Br", "4o", 0.2623, 0.2429, 0.6246]], "relaxed_in": "r²SCAN+rVV10", "starting_structure": "a calculated one from the Alexandria database"}, "values": {"magnetic_order": "antiferromagnetic", "kind_of_order_is_decided_in_this_method": true, "net_moment_μB_per_formula_unit": 0.0, "site_moments_μB": {"Pu": [4.39, -4.39], "Br3": [0.03, -0.03]}, "with_spin_orbit": {"sizes_of_spin_moments_μB": {"Pu": 4.15}}, "without_it_on_the_same_k_points": {"sizes_of_spin_moments_μB": {"Pu": 4.39}}, "list_of_orders": [{"order": "the ground state's order (spins opposed in none of the Pu–Pu pairs at 6.78 Å, all at 7.33 Å and all at 8.82 Å)", "energy_meV_per_magnetic_atom": -21}, {"order": "spins opposed in all of the Pu–Pu pairs at 6.78 Å, all at 7.33 Å and all at 8.82 Å", "energy_meV_per_magnetic_atom": -21}, {"order": "spins opposed in all of the Pu–Pu pairs at 6.78 Å, none at 7.33 Å and all at 8.82 Å", "energy_meV_per_magnetic_atom": -20}, {"order": "spins opposed in none of the Pu–Pu pairs at 6.78 Å, none at 7.33 Å and all at 8.82 Å", "energy_meV_per_magnetic_atom": -19.8}, {"order": "parallel spins", "energy_meV_per_magnetic_atom": 0}]}, "ground_state": {"method": "r²SCAN+rVV10", "program": "dft", "energy_above_hull_meV_per_atom": 115}, "notes_on_the_results": {"notes": ["By their coarse meshes of k-points, the list's energies can be several meV off.", "Spins are parallel out to 6.78 Å, and opposed in all of the Pu–Pu pairs at 7.32 Å and in all at 8.81 Å. The spins form alternating (011) layers, 5.6 Å apart. With its spins parallel, the net moment is 4.09 μB per formula unit, which counts the spin outside the spheres too.", "This is the lowest state found from eight collinear starts. The list's distances and energies, per Pu, are from rougher runs with fewer k-points, on the structure relaxed from parallel spins. With the two compared states relaxed and with the full k-points, this state lies 23 meV per Pu below parallel spins. The list leaves out further states, from −1.2 up."]}}